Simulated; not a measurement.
{"formula": "Bi8Te9", "space_group": "R-3m", "property": "phonon-limited electrical resistivity", "method": {"name": "An attempt at harmonic phonons and their coupling to the electrons by linear response in PBEsol, without spin–orbit coupling", "program": "dft", "known_error": "In our tests on 16 compounds, which were without spin–orbit coupling, it gave 0.45 to 1.6 times the measured resistivities, and typically 0.75 times."}, "notes": ["It's in PBEsol since the DFT code's linear response in r²SCAN, as we've set it up, could have outlasted the time that we give a run."], "caution": "The crystal's structure or ground state is in some doubt; see the notes after the results.", "values": {"resistivity_300K_microohm_cm": null}, "structure": {"cell": {"a": 4.414, "c": 105.661}, "sites": [["Bi", "6c", 0, 0, 0.1176], ["Bi", "6c", 0, 0, 0.1745], ["Bi", "6c", 0, 0, 0.3526], ["Bi", "6c", 0, 0, 0.4126], ["Te", "3a", 0, 0, 0], ["Te", "6c", 0, 0, 0.0632], ["Te", "6c", 0, 0, 0.2348], ["Te", "6c", 0, 0, 0.298], ["Te", "6c", 0, 0, 0.4672]], "relaxed_in": "r²SCAN+rVV10", "starting_structure": "a calculated one from the Materials Project"}, "ground_state": {"method": "r²SCAN+rVV10", "program": "dft", "energy_above_hull_meV_per_atom": 1, "magnetic_order": "none"}, "notes_on_the_results": {"notes": ["No value is given. On its mesh of k-points, and without spin–orbit coupling, PBEsol gives it a gap of about 0.1 eV, so the linear response wasn't started. The crystal may be a semiconductor, or a semimetal whose small pockets that mesh misses.", "The run wasn't on the structure given, but on the one to which it relaxes again in PBEsol without dispersion forces.", "The remaining notes are on the crystal's structure and ground state.", "The ground state's bands, in r²SCAN+rVV10, touch or overlap only slightly, and that functional can close a real gap.", "Spin–orbit coupling takes the ground state's density of states at the Fermi level from 0.01 to 0.07 per eV per atom."]}, "run_times": {"this_property": ["PBEsol single point (17 atoms, 25 k-points): 17 s on 4 vCPUs (Intel Xeon).", "PBEsol relaxation, 2 runs (17 atoms): 10 s (49 k-points, 7 steps) and 12 s (100 k-points, 4 steps) on 16 vCPUs.", "Together these used 7.0 vCPU-minutes."]}}